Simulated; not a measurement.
{"formula": "Sc4Ag", "space_group": "I4/mmm", "property": "plasma frequency and Fermi velocity", "method": {"name": "r²SCAN", "program": "The DFT code and BoltzTraP2 26.3.1", "known_error": "In our tests on 28 metals, its plasma frequencies missed the measured ones by 13% in the median and were mostly too high, most of all in the magnets Fe and FeSn, at 1.7 and 2.6 times the measured."}, "notes": ["BoltzTraP2 interpolated the bands from 456 irreducible k-points. The sums over the Fermi surface are at 300 K, without spin–orbit coupling. The plasma frequency is Drude's, unscreened. All electrons are taken to have one mean free path λ, which isn't calculated. Correlations that make electrons heavier are left out.", "These are the figures of the magnetic order that is given, and can change much with that order.", "The remaining notes are on the crystal's structure and ground state.", "r²SCAN can give a metal moments that are too large, or that the real one lacks, and can choose the wrong order."], "structure": {"cell": {"a": 3.353, "c": 20.688}, "sites": [["Sc", "4e", 0, 0, 0.1938], ["Sc", "4e", 0, 0, 0.415], ["Ag", "2a", 0, 0, 0]], "relaxed_in": "r²SCAN", "starting_structure": "a calculated one from the Alexandria database"}, "values": {"plasma_frequency_eV": 3.17, "rms_fermi_velocity_1e5_m_per_s": 3.32, "resistivity_times_mean_free_path_1e-16_ohm_m2": 17.5, "lowest_plasma_frequency_eV": 2.51, "highest_plasma_frequency_eV": 3.45, "resistivity_times_mean_free_path_along_best_axis_1e-16_ohm_m2": 15.2, "resistivity_times_mean_free_path_along_worst_axis_1e-16_ohm_m2": 24.7, "spin_polarisation_of_current_percent": -14}, "ground_state": {"method": "r²SCAN", "program": "dft", "energy_above_hull_meV_per_atom": 50, "magnetic_order": "ferromagnetic"}, "notes_on_the_results": {"notes": ["The plasma frequency is 3.45 eV in the ab plane and 2.51 along c, with a root mean square of 3.17.", "The resistivity times λ is 15.2 × 10⁻¹⁶ Ω m² in the ab plane and 24.7 along c, with a harmonic mean of 17.5.", "The mean plasma frequency is 2.08 eV for the majority spin and 2.40 eV for the minority spin, which add in squares. In these sums the two spins have 0.44 and 0.37 states per eV and atom, with root-mean-square velocities of 2.96 and 3.70 × 10⁵ m/s. With one relaxation time, the current's spin polarisation is 14%, in favour of the minority spin."]}, "run_times": {"this_property": ["r²SCAN single point with band energies (5 atoms, 1,024 k-points, bands at 72 k-points, spin-polarised): 36 s on 4 vCPUs (Intel Xeon).", "r²SCAN single point with band energies, 4 runs (5 atoms, 1,024 k-points, spin-polarised): from 9 s (bands at 198 k-points) to 19 s (bands at 456 k-points) on 16 vCPUs, summing to 52 s.", "BoltzTraP2, band interpolation and Boltzmann transport, 3 runs (5 atoms, 12 bands): from 5 s (72 irreducible k-points) to 6 s (456 irreducible k-points) on 4 vCPUs (Intel Xeon), summing to 16 s.", "Together these used 17 vCPU-minutes."]}}